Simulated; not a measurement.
{"film": "amorphous InGaZnO₄ (cooled at 3 K/ps)", "defect": "one added H", "method": "Plane-wave PAW DFT in VASP 6.6.1, with the potentials In_d, Ga_d_GW, Zn, O and H, at 450 eV, in a periodic amorphous cell of about 72 metal atoms, made self-consistent at the one k-point (¼, ¼, ¼). Each run begins with a rough one in PBEsol, which in a charged cell gives a BRMIX warning, as it starts from neutral atoms. Every run is a single point at a structure that r²SCAN relaxed in our DFT code, in a cell that a learned potential had quenched. A defect's structure is a minimum from a search about one site. It needn't be the lowest there, nor its charge the stable one. The cell has one defect for about 100 O, and a uniform background cancels any charge. Its O are matched to the perfect film's by the least movement, which also names any vacant site, and a distance from the defect is from the nearest of that site and its H. r²SCAN and LAK are meta-GGAs, and HSE06 is a screened hybrid. A shift is a core electron's binding energy, as XPS sees it, less its element's mean in the perfect cell. An initial-state shift has no hole, and is that of the depth of r²SCAN's 1s level, for the metals too. A shift with the hole comes from the cost in total energy of taking an electron from one atom's O 1s, In 3d, Ga 2p or Zn 2p shell and out of the cell, while the valence electrons relax, without spin, and the atoms and the other core electrons are held. That cost less the 1s level's depth is set against its mean over eight O, or two atoms of that metal, drawn at random from the perfect cell, and the difference is added to the initial-state shift. A defect's cell is aligned with the perfect one on the levels of the half of the atoms that lie furthest from the defect. The atoms described are any hydroxyl's O, the nearest metal to any H on metal and, where electrons are trapped, the nearby metal or pair of metals whose spheres gain most s electrons in r²SCAN. Beside an H, those must also match the metals that hold the electrons in our DFT code. If that leaves no O or no metal, the most changed one is added, which is that within 4 Å whose 1s level the defect moves most, up or down. In, Ga and Zn count as bonded to O within 2.65, 2.35 and 2.5 Å, and to H within 2.45, 2.2 and 2.25, and H to O within 1.3.", "film's_making": "The film is modelled by 8 cubic, periodic and stoichiometric cells of 168 atoms, with no surface and no hydrogen of their own. A learned potential cooled each from a melt, at 3 K/ps from 1,900 to 700 K, at no pressure. r²SCAN relaxed the cells to zero pressure, though a cube keeps a shear stress of about 1 GPa, and aged them: it put a vacancy (neutral, and +2) or a proton at each O, or a hydride beside each metal atom, relaxed, undid that and relaxed again, and kept any form that was over 0.04 eV lower with no O–O or metal–metal bond. A wider search can still find lower ones. A sputtered or ALD film isn't made so, and its structure may differ.", "known_errors": "An initial-state shift can have the wrong sign beside a defect: in our first 450 or so defects, r²SCAN's hole added 0.4 to 1.0 eV at a hydroxyl, and took 0.3 to 1.0 eV from a metal with trapped electrons, 0.2 ± 0.1 from a hydride's metal and 0.1 ± 0.2 from an O beside a vacancy. Beside a charged defect that was alone, with no free carriers, the shifts would be roughly 0.2 eV higher for each positive charge and lower for each negative one, which can be 100% of them, and that isn't added. The few drawn atoms leave the zero of the shifts with a hole unsure by about 0.04 eV, or 8% of a shift of 0.5 eV. In five defects' cells, a cutoff of 600 eV or four k-points moved r²SCAN's shifts by at most 0.01 eV, or 2% of their mean size. Between gases, such shifts were within about 5% of those of PySCF with all electrons, though each metal had only two or three gases. No larger cell was tried, and no second code has repeated a film.", "lab_check": "Against hydroxyls' measured O 1s shifts in eight crystalline hydroxides and oxyhydroxides, r²SCAN's were 14% (0.16 eV) off on average, mostly too small, which passes our bar of 25%. LAK's and HSE06's were 12% off. In amorphous InGaZnO₄, ZnGa₂O₄ and ZnAl₂O₄, seven separations of O 1s from a metal's line, less the same in that metal's own oxide, were 92% (0.23 eV) off in r²SCAN, which misses that bar, though the sources themselves scatter by 0.1 to 0.3 eV. The shifts of metal–metal bonds in GaSe and InSe had the right sign and were 33% too small, but are too few for a test. No shift at a vacancy or a hydride was checked.", "series": "XPS shifts: added H atoms in amorphous InGaZnO₄ (cooled at 3 K/ps)", "cell": {"name": "cell 8, site 93", "atoms_with_no_defect": "In24 Ga24 Zn24 O96", "side_Å": 12.8, "film's_density_g/cm³": 5.88}, "charge": "−1", "hydrogen_is": "a hydroxyl", "atoms_within_4_Å_of_the_defect_or_described_below,_by_their_numbers_in_this_cell,_xyz_in_Å": "H 168: 0.00 0.00 0.00; O 123: 0.60 -0.69 0.32; O 104: -2.01 -0.54 -0.43; Zn 62: -0.85 -2.13 0.01; Zn 52: -1.37 0.61 -1.95; O 115: -1.12 1.17 1.95; In 15: 0.74 0.15 2.44; In 5: 2.54 -0.23 -0.66; O 116: -0.68 2.25 -1.19; O 93: 2.47 0.86 1.32; Ga 42: -2.71 0.36 1.24; Zn 49: -1.21 2.70 0.67; O 135: -0.71 -0.58 -3.21; O 108: 2.34 2.15 -1.43; Ga 45: 0.89 3.23 -1.07; O 131: 2.33 -0.36 -2.71; O 102: -0.43 -3.27 -1.54; O 141: -3.15 1.99 0.10; O 97: -1.24 -3.21 1.51; O 82: 0.81 3.60 0.80; O 83: 2.87 -2.41 -0.95; O 87: 0.05 -1.23 3.79; Zn 61: 2.34 2.84 1.54; In 13: -3.06 -2.19 2.27", "about_this_form": ["In r²SCAN this form's highest filled level lies over the conduction edge or within 0.3 eV of it, so in a larger cell the band may take its electrons.", "Its H is bonded as at charge +1, and metals nearby trap the two further electrons. Except in Ga-rich films with no In, such forms nearly always lie over their site's form at +1 in HSE06, even with the Fermi level at the conduction edge."], "atoms": [{"line": "O 1s of atom 123", "is": "a hydroxyl's O", "neighbours_(and_how_many_O_each_metal_has)": "Zn at 2.07 Å (4 O), In at 2.22 Å (6 O), In at 2.29 Å (6 O); H at 0.975 Å", "from_the_defect_Å": 0.97, "in_the_perfect_film": "Zn at 1.88 Å (4 O), In at 2.09 Å (5 O), In at 2.09 Å (6 O)", "moved_from_there_Å": 0.06, "initial-state_shift_in_r²SCAN_eV": 1.36, "of_which_the_change_from_the_perfect_film_eV": 1.61, "shift_with_the_hole_eV": {"r²SCAN": 1.93, "LAK": 2.07, "HSE06": 1.97}}, {"line": "In 3d of atom 13", "is": "a metal with a share of the trapped electrons", "neighbours": "O at 2.16, 2.22, 2.24, 2.27 and 2.36 Å; nearest metal Ga at 2.76 Å", "from_the_defect_Å": 4.39, "in_the_perfect_film": "O at 2.09, 2.14, 2.16, 2.21, 2.22 and 2.22 Å; nearest metal Ga at 3.00 Å", "moved_from_there_Å": 0.4, "s_electrons_gained_in_r²SCAN": 0.1, "initial-state_shift_in_r²SCAN_eV": -0.41, "of_which_the_change_from_the_perfect_film_eV": -0.01, "shift_with_the_hole_eV": {"r²SCAN": -1.03, "LAK": -1.07, "HSE06": -1.16}}, {"line": "Ga 2p of atom 42", "is": "a metal with a share of the trapped electrons", "neighbours": "O at 1.93, 2.02, 2.04 and 2.09 Å; nearest metal In at 2.76 Å", "from_the_defect_Å": 3.01, "in_the_perfect_film": "O at 1.80, 1.83, 1.88 and 1.89 Å; nearest metal Zn at 2.72 Å", "moved_from_there_Å": 0.34, "s_electrons_gained_in_r²SCAN": 0.06, "initial-state_shift_in_r²SCAN_eV": 0.13, "of_which_the_change_from_the_perfect_film_eV": -0.07, "shift_with_the_hole_eV": {"r²SCAN": -0.55, "LAK": -0.61, "HSE06": -0.63}}], "other_atoms_within_4_Å": {"columns": "the atom (and its neighbours), its distance from the defect in Å, its initial-state shift in r²SCAN, and the change in that from the perfect film, in eV", "rows": ["O 104 (GaZn3, was InGaZn2) 2.13 -0.06 -0.45", "Zn 62 (4 O) 2.29 0.11 0.14", "Zn 52 (4 O) 2.46 -0.20 -0.12", "O 115 (InGaZn2, was InGaZn) 2.53 0.25 0.14", "In 15 (6 O, was 5 O) 2.55 0.34 0.30", "In 5 (6 O) 2.63 0.36 0.20", "O 116 (GaZn2, was InGaZn2) 2.64 -0.20 -0.19", "O 93 (In2GaZn) 2.93 0.74 0.11", "Zn 49 (5 O) 3.04 -0.41 -0.14", "O 135 (In2Zn) 3.34 -0.73 0.01", "O 108 (InGaZn2) 3.48 0.03 0.05", "Ga 45 (4 O) 3.52 -0.05 -0.05", "O 131 (In2Zn2) 3.59 -0.61 -0.03", "O 102 (In2Zn2) 3.64 0.21 0.26", "O 141 (InGaZn2) 3.73 -0.11 -0.34", "O 97 (InGaZn) 3.76 -0.72 -0.07", "O 82 (GaZn3) 3.77 -0.04 -0.22", "O 83 (In2Ga) 3.87 -0.06 0.10", "O 87 (InGaZn, was In2GaZn) 3.99 -0.26 -0.46", "Zn 61 (4 O) 3.99 0.18 0.07"]}, "initial-state_shifts_in_r²SCAN_of_the_cell's_95_O_other_than_a_hydroxyl's": {"mean_change_from_the_perfect_film_of_the_13_within_4_Å_eV": -0.08, "greatest_eV": {"here": 0.84, "at_the_same_sites_in_the_perfect_film": 0.76}, "number_over_+0.8_eV": {"here": 2, "at_the_same_sites_in_the_perfect_film": 0}}, "rough_addition_to_the_shifts_beside_the_defect_if_it_were_alone,_with_no_background_or_free_carriers,_as_a_point_charge_in_the_film's_calculated_static_permittivity_eV": -0.21, "mean_seconds_for_one_hole_on_16_vCPUs,_with_the_last_two_starting_from_r²SCAN's_orbitals": {"the start in PBEsol": 224, "r²SCAN": 479, "LAK": 564, "HSE06": 3217}, "run_times": ["r²SCAN ground state, with core levels and field gradients, in VASP, 2 runs (168 to 169 atoms): 799 to 972 s each on 16 vCPUs (AMD EPYC).", "single points with a core hole in r²SCAN, then LAK, then HSE06, in VASP, 3 runs (169 atoms): 3,463 to 6,082 s each on 16 vCPUs (Intel Xeon).", "LAK ground state, with core levels and field gradients, in VASP (169 atoms): 969 s on 16 vCPUs (AMD EPYC).", "HSE06 ground state, with core levels and field gradients, in VASP (169 atoms): 2,839 s on 16 vCPUs (AMD EPYC)."]}